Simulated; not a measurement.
{"formula": "Zn5Te4Se", "space_group": "P3m1", "property": "refractive index and optical absorption", "method": {"name": "r²SCAN with spin–orbit coupling, by independent particles, with the shift that would give HSE06's gap without the coupling, and without excitons, local fields or phonons", "program": "dft", "known_error": "In our tests it missed 15 measured gaps of compounds of Tl, Pb or Bi by 0.4 eV on average, mostly too low, and eight refractive indices were 4% too high."}, "notes": ["Each transition is smeared by 0.1 eV, which limits how well an onset is placed.", "The onsets share the error of HSE06's gap. In our tests on 150 semiconductors to which it gave 1 to 4 eV, HSE06 missed the measured gap by 0.3 eV on average, and was up to about 1 eV too narrow in ionic ones.", "The remaining notes are on the crystal's structure and ground state.", "Without spin–orbit coupling, a narrow gap in r²SCAN+rVV10 of a compound of Sb, Te, Hg or Tl can be too wide as well as too narrow.", "With spin–orbit coupling a gap in r²SCAN+rVV10 is usually too narrow, so it needn't be nearer the real one than the gap without."], "caution": "Some of these results are doubtful; see the notes after them.", "values": {"refractive_index_at_long_wavelengths": 2.67, "electronic_permittivity": 7.14, "refractive_index_at_589_nm": 2.9, "refractive_index_at_589_nm_by_polarisation": {"across c": 2.88, "along c": 2.93}, "birefringence_at_long_wavelengths": 0.041, "birefringence_at_589_nm": 0.046, "abbe_number": null, "onset_of_direct_absorption_at_1_per_μm_eV": 1.73, "onset_above_band_gap_eV": 0.49, "onset_of_direct_absorption_at_10_per_μm_eV": 3.43, "direct_absorption_at_589_nm_per_μm": 1.1, "efficiency_of_an_ideal_solar_cell_0.5_μm_thick_by_direct_absorption_percent": 18.2}, "structure": {"cell": {"a": 4.231, "c": 34.802}, "sites": [["Zn", "1a", 0, 0, 0], ["Zn", "1a", 0, 0, 0.193], ["Zn", "1a", 0, 0, 0.3863], ["Zn", "1a", 0, 0, 0.5911], ["Zn", "1a", 0, 0, 0.7955], ["Zn", "1b", "1/3", "2/3", 0.1024], ["Zn", "1b", "1/3", "2/3", 0.2957], ["Zn", "1b", "1/3", "2/3", 0.4888], ["Zn", "1b", "1/3", "2/3", 0.6933], ["Zn", "1b", "1/3", "2/3", 0.8978], ["Te", "1a", 0, 0, 0.0756], ["Te", "1a", 0, 0, 0.2689], ["Te", "1a", 0, 0, 0.4622], ["Te", "1a", 0, 0, 0.6666], ["Te", "1a", 0, 0, 0.8711], ["Te", "1b", "1/3", "2/3", 0.5644], ["Te", "1b", "1/3", "2/3", 0.7689], ["Te", "1b", "1/3", "2/3", 0.9733], ["Se", "1b", "1/3", "2/3", 0.1728], ["Se", "1b", "1/3", "2/3", 0.3661]], "relaxed_in": "r²SCAN+rVV10", "starting_structure": "a calculated one from the Alexandria database"}, "ground_state": {"method": "r²SCAN+rVV10", "program": "dft", "energy_above_hull_meV_per_atom": 23, "magnetic_order": "none"}, "notes_on_the_results": {"notes": ["Every transition is moved up by 0.45 eV, which without the coupling would make the least direct gap 1.51 eV, as in HSE06. The coupling narrows r²SCAN's least direct gap by 0.27 eV, to 0.79 eV, which the shift makes 1.24 eV. It narrows r²SCAN's band gap by 0.27 eV, and the same change turns the 1.51 eV in HSE06 into 1.24 eV.", "Direct absorption that is under 1 per μm, but can still matter in a thick piece, begins at the least direct gap of 1.24 eV. The absorption at 589 nm is rough: near that height above the edge, a sum on this k-mesh without the coupling is up to 40% off the converged absorption. The absorption that is given below without the coupling is the converged one.", "Some polarisation reaches 1 per μm at 1.62 eV, and at 2.41 eV all of them do, a spread of 0.79 eV. By axis, it is first reached at 2.41 eV across c and 1.62 eV along c. In between, the strongest absorption falls back to 1.3 per μm, at 1.90 eV.", "Up to 8 eV, the mean ε₂, smoothed, has a peak of 15 at 4.9 eV.", "Light of 589 nm lies above the direct gap, so the index there is the real part of a complex one, which we haven't tested and which can change fast with the wavelength. The mean index rises by 0.2005 from 656 to 486 nm, for an Abbe number of 9.5, which doesn't count, since the crystal absorbs at or near those wavelengths.", "Sunlight (AM1.5G) offers 38.1 mA/cm² above the band gap of 1.24 eV, of which a film 500 nm thick on a mirror, with no reflection at its front, absorbs 21.3. With only the radiative loss of a perfect absorber with that gap, a film's efficiency would be 18.2%.", "Without the coupling, by the same functional and shift, absorption would reach 1 per μm at 2.01 eV, which is 0.50 eV above its band gap of 1.51 eV; the spread between polarisations would be 0.64 eV; at 589 nm the absorption would be 1.3 per μm and the index 2.89; a film's efficiency would be 18.2%.", "The remaining notes are on the crystal's structure and ground state.", "The ground state's band edges weren't searched for again with spin–orbit coupling, so its gap with that may be too wide."]}, "run_times": {"this_property": ["r²SCAN single point, 2 runs (20 atoms): 16 s (36 k-points) and 90 s (144 k-points) on 4 vCPUs (Intel Xeon).", "r²SCAN single point with band energies, 2 runs (20 atoms, 36 k-points): 18 s (bands at 6 k-points) and 75 s (bands at 26 k-points) on 4 vCPUs.", "HSE06 single point with band energies (20 atoms, 49 k-points, bands at 1 k-point): 47 s on 32 vCPUs (AMD EPYC).", "r²SCAN+SOC single point with band energies (20 atoms, 36 k-points, with a search for the band edges over many further k-points): 4 s on one H100 GPU.", "r²SCAN+SOC single point with independent-particle optics (20 atoms, 144 k-points, 1,152-point k-mesh for the optics, 194 empty bands): 66 min on 32 vCPUs (AMD EPYC).", "r²SCAN single point with independent-particle optics (20 atoms, 144 k-points, 1,152-point k-mesh for the optics, 97 empty bands): 7.7 min on 16 vCPUs (AMD EPYC).", "r²SCAN single point with independent-particle optics (20 atoms, 49 k-points, 97 empty bands): 33 min on 4 vCPUs (AMD EPYC).", "Together these used 40 vCPU-hours and 4 s of an H100."]}}